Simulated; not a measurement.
{"step": "AlI4* → AlI3* + I*", "face": "Al₃Ta(110)", "about": "Part of a network of reactions for the thermal atomic layer deposition of Al3Ta on itself. The slab was cut from the crystal at rev-vdW-DF2's lattice (a = 3.846, c = 8.550 Å), and is 8.1 Å thick, with its lowest 57% of atoms held and Al outermost. In rev-vdW-DF2 it had the lowest surface energy of 23 endings of 9 low-index faces that aren't polar, each in its smallest cell, at chemical potentials midway between those of the film's equilibria with its two neighbouring solids. In rev-vdW-DF2's tests of this slab with Cl, CO and an adatom, a finer k-mesh than the energies' moved an energy of adsorption by up to 0.01 eV (0.7%), a wider cell (where the site was the same) by 0.01 eV (0.6%), and more held layers by 0.04 eV (2.3%), where the percentages are of those energies' mean size.", "method": "Plane-wave PAW DFT in our DFT code. rev-vdW-DF2 made the structures and vibrations, from starts that learned potentials proposed, and r²SCAN+rVV10, optB88-vdW and RPBE are single points on those structures. optB88-vdW is close kin to rev-vdW-DF2, so their agreement shows little, and RPBE has no dispersion, so it binds large fragments too weakly. A star marks what is adsorbed. Each fragment is alone in its cell on a clean face, where a film that grows is crowded and rough. Energies are electronic, with no zero-point energy unless they say so. The slab is Al66Ta18, with its lowest 48 atoms held, in a cell of 1.40 nm² by 25 Å, with a dipole correction. Its k-mesh is 2×2 shifted for structures and 3×3 for energies, which are extrapolated from a Gaussian smearing of 0.2 eV. Each energy had a search for lower electronic states. rev-vdW-DF2's also tested for a magnet, and the other methods have spin only where it found one. Wavenumbers are with the slab held still, so by the reduced mass the stretch of a bond to one of its atoms is too low, by up to about half where that atom is much the lighter. Reactants and products are each at their lowest found, and apart, from runs that aren't among those timed here. For a metal complex that any cycle doses, a whole silane, H2, O2, O3 and N2O, that is only among the forms in which it lands from the gas. Atoms count as bonded within 1.22 times the sum of their covalent radii plus 0.1 Å, and hollows of different stacking aren't told apart.", "search": "The learned potential PET-MAD began 18 scans and 40 guesses with the bonds half made, and refined the lowest, which it also tried at 24 other places. Another learned potential climbed from 32 copies of the lowest tops. DFT tried 1 of the lowest paths, and a lower one may exist. Moves between sites and conformers are taken to be faster than the step. One calculator jumped between all these structures, which is the likely cause of any warning on its trajectory's energy.", "known_errors": ["Against 15 barriers of small molecules on Ru, Rh, Ir and NiAl, derived from measurements (three are those of functionals that match molecular beams, one of them RPBE), the mean absolute error was 0.41 eV (46% of the mean size) in rev-vdW-DF2, 0.50 (55%) in r²SCAN+rVV10, 0.35 (39%) in optB88-vdW and 0.16 (18%) in RPBE. On average rev-vdW-DF2 put the 7 from the gas 0.56 eV (77%) too low, the 5 splittings on the surface 0.29 eV (31%) too low and the 3 recombinations 0.28 eV (22%) too high. In rev-vdW-DF2, 29 differences between them of over 0.2 eV (0.87 on average) were 58% off, and 86% had the right sign. So rev-vdW-DF2 missed our pass mark (0.2 eV and 25%, with differences under 50% off and 85% right in sign). RPBE met it. Trends between faces are barely tested. No measured case had a halogen, a precursor or a large ligand, or was on Mo or a silicide.", "In all 26 whole reactions that were checked against tabulated enthalpies (of metal halides, carbonyls and RuO₄), all four methods put the way from the gaseous precursor to the film too far uphill, by a mean 1.6 to 1.9 eV a molecule (47% to 57% of the mean size). Their spread doesn't show this error, and how it's shared among the steps is unknown.", "A random 162 steps were searched again on PET-MAD alone, about three times as hard and from another seed. In rev-vdW-DF2 its top was over 0.1 eV lower (about 14% of a typical barrier) in 24, and that much higher in 11. Only 10 of the lower ones were converged saddles that lead to the products, and those were at most 0.5 eV lower.", "As a test of the program alone, VASP made r²SCAN+rVV10 single points on the same structures for 1099 steps of smaller fragments without spin. Its barriers differed from our DFT code's by a mean 0.004 eV (0.6% of their mean size), and by at most 0.03."], "outcome": "The top is a saddle that was converged on DFT's forces, with a negative curvature along its mode. DFT relaxations from its two sides gave the structures before and after it. Those could stop at 0.05 eV/Å, so either may be a shelf and no true minimum. The Al–I distance is already 3.33 Å in the minimum before this saddle, as such a bond is stretched in the reactant too.", "top_above_the_reactants_eV": {"rev-vdW-DF2": 0.03, "r²SCAN+rVV10": 0.04, "optB88-vdW": 0.02, "RPBE": 0.02, "range": "0.02 eV, of values near zero (0.02 eV without RPBE)"}, "reaction_energy_eV": {"rev-vdW-DF2": -0.7, "r²SCAN+rVV10": -0.82, "optB88-vdW": -0.7, "RPBE": -0.94, "range": "0.24 eV, 30% of their mean size (0.12 eV without RPBE)", "signs": "agree"}, "rates": {"about": "By transition-state theory, at kT/h over the highest in free energy of the top and the two sides, with no tunnelling, diffusion or count of equivalent paths. Where two fragments meet, a constant is per site, and is to be multiplied by both coverages. The adsorbate's atoms vibrate harmonically on a rigid slab, with imaginary modes and those under 50 cm⁻¹ raised to that, which understates the entropy of what is loosely bound.", "°C": [200, 300, 400], "forward": {"rev-vdW-DF2_zero_point_change_to_the_top_eV": 0.0, "rev-vdW-DF2_prefactor_over_the_top_at_300_°C_per_s": "1.4e+12", "log10_rate_constant_per_s": {"rev-vdW-DF2": [11.8, 11.9, 11.9], "r²SCAN+rVV10": [11.7, 11.8, 11.9], "optB88-vdW": [11.9, 12.0, 12.0], "RPBE": [12.0, 12.0, 12.0], "range": [0.3, 0.2, 0.1], "range_without_RPBE": [0.2, 0.2, 0.1]}}, "backward": {"rev-vdW-DF2_zero_point_change_to_the_top_eV": 0.0, "rev-vdW-DF2_prefactor_over_the_top_at_300_°C_per_s": "1.3e+12", "log10_rate_constant_per_s": {"rev-vdW-DF2": [4.3, 5.7, 6.6], "r²SCAN+rVV10": [2.9, 4.5, 5.7], "optB88-vdW": [4.4, 5.8, 6.7], "RPBE": [1.9, 3.7, 5.0], "range": [2.5, 2.1, 1.7], "range_without_RPBE": [1.5, 1.3, 1.0]}}}, "in_rev-vdW-DF2": {"apart": {"AlI4*": "Al to 4 Al and 1 Ta; I to 2 Al (×2)", "AlI3*": "Al to 4 Al and 1 Ta; I to 2 Al; I to 1 Al (×2)", "I*": "I to 2 Al"}, "along_the_path": {"before": {"eV_against_the_top_on_the_structures_mesh": -0.04, "parting_Al1–I2_Å": 3.33, "bonded": "Al to 4 Al and 1 Ta; I to 2 Al (×2)"}, "top": {"eV_against_the_top_on_the_structures_mesh": 0.0, "parting_Al1–I2_Å": 3.8, "bonded": "Al to 4 Al and 1 Ta; I to 1 Al (×2); I to 2 Al"}, "after": {"eV_against_the_top_on_the_structures_mesh": -0.52, "parting_Al1–I2_Å": 4.04, "bonded": "Al to 4 Al and 1 Ta; I to 2 Al (×2); I to 1 Al (×2)"}}, "at_the_top": {"bonds_to_the_slab_Å": {"Al1–Ta(s)": [2.72], "Al1–Al(s)": [2.93, 3.01, 3.02, 3.06], "I2–Al(s)": [2.75], "I4–Al(s)": [2.79, 3.09], "I5–Al(s)": [3.19]}, "own_bonds_Å": {"Al1–I3": 2.62, "Al1–I4": 3.0, "Al1–I5": 2.65}, "bader_charge_e": -1.52, "bader_charges_e": {"Al1": 1.15, "I2": -0.65, "I3": -0.67, "I4": -0.68, "I5": -0.67}, "work_function_eV": {"clean": 4.01, "with_it": 4.79}, "d_band_centre_of_the_bonded_atoms_when_clean_eV": 0.47, "largest_move_of_a_slab_atom_Å": 0.22, "wavenumbers_cm-1": "11i 20 24 41 47 58 61 66 75 94 96 97 177 281 294", "structure_Å": "Al1 0.00 0.00 1.55; I2 -0.50 3.66 2.43; I3 -2.20 0.12 2.97; I4 0.37 -2.82 2.53; I5 2.14 0.81 2.89; Ta(s) 0.09 0.08 -1.16; Al(s) -1.31 2.34 0.17; Al(s) 1.51 -2.14 0.08; Al(s) 1.50 2.24 0.10; Al(s) -1.31 -2.13 0.03"}}, "doubts": ["Some of these results are doubtful; see the notes after them."], "notes_on_the_results": {"doubts": ["AlI4* is 0.48 eV higher in rev-vdW-DF2 in the lowest pose found with no bond past the usual limit."]}, "run_times": ["a search for a fragment's poses with the learned potential PET-MAD (89 atoms): 417 s on 16 vCPUs (AMD EPYC).", "a search for a step's saddles with the learned potential PET-MAD (89 atoms): 721 s on 16 vCPUs (AMD EPYC).", "rev-vdW-DF2 search for a saddle and its ends in our DFT code, with the learned potential PET-MAD choosing the steps, 2 runs (89 atoms): 366 to 1,185 s each on 16 vCPUs (AMD EPYC).", "rev-vdW-DF2 relaxation of a slab in our DFT code (84 atoms): 35 s on 16 vCPUs (AMD EPYC).", "rev-vdW-DF2 single point on a slab in our DFT code, with a search for lower electronic states, 3 runs (84 to 89 atoms): 18 to 246 s each on 16 vCPUs (AMD EPYC).", "r²SCAN+rVV10 single point on a slab in our DFT code, with a search for lower electronic states, 2 runs (84 to 89 atoms): 126 to 410 s each on 16 vCPUs (AMD EPYC, Intel Xeon).", "optB88-vdW single point on a slab in our DFT code, with a search for lower electronic states, 2 runs (84 to 89 atoms): 29 to 101 s each on 16 vCPUs (AMD EPYC, Intel Xeon).", "RPBE single point on a slab in our DFT code, with a search for lower electronic states, 2 runs (84 to 89 atoms): 28 to 45 s each on 16 vCPUs (AMD EPYC).", "searches for saddles and their ends with a learned potential, and not DFT (89 atoms): 16 s on one shared H100.", "rev-vdW-DF2 force constants of an adsorbate by finite differences in our DFT code (89 atoms): 446 s on 16 vCPUs (AMD EPYC)."]}